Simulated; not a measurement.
{"formula": "Ba2US6", "space_group": "P4_2/nmc", "property": "relaxed structure and formation energy", "method": {"name": "r²SCAN+rVV10", "program": "dft", "known_error": "On compounds of Pa to Cm in our tests, with or without rVV10, it missed over 50 measured formation enthalpies by 0.07 to 0.08 eV per atom and 147 volumes by 2.2% on average."}, "notes": ["A learned potential took the relaxation's first steps, and DFT finished it. No distortion of lower symmetry was looked for, except any that an order of spins or orbitals brings, so the crystal may be unstable against one.", "The values with spin–orbit coupling rest on a further run, with no atom moved and the spins started along c. All the others leave it out. With Pa to Cm we haven't tested the coupling's effect on the formation energy, which can differ much between functionals.", "The hull is built from a list of measured and predicted phases of these elements, in the same method. Most of those were relaxed by a learned potential and then loosely by DFT, which in a few left the potential's cell as it was.", "In our tests the cohesive energies of Th to Cm missed by up to 1 eV per atom.", "A label such as S1 counts that element's sites, in the structure's order.", "The formation energy is relative to bcc Ba, α-U and orthorhombic S₈.", "Our list of phases has no other structure of this formula, so none was compared.", "A partly filled 5f shell has several states in r²SCAN, and a calculation can end in one that is up to 0.1 eV per atom above the lowest, with another gap and another ranking of the magnetic orders.", "The moments on uranium are the spins alone, without the orbital moment, which opposes the spin and is usually as large or larger. The real moments on uranium, and their order, may be quite different, or they may vanish.", "Uranium has no stable isotope, so this crystal is radioactive.", "With spin–orbit coupling a gap in r²SCAN+rVV10 is usually too narrow, so it needn't be nearer the real one than the gap without.", "r²SCAN+rVV10 can choose the wrong magnetic order, or give one to a crystal that really has none."], "caution": "Some of these results are doubtful; see the notes after them.", "values": {"formation_energy_eV_per_atom": -1.781, "energy_above_hull_meV_per_atom": 0, "cohesive_energy_eV_per_atom": 4.99, "band_gap_eV": 0.45, "gap_is_direct": false, "least_direct_gap_eV": 0.53, "density_g_per_cm3": 5.02, "volume_Å3_per_atom": 25.92, "magnetic_order": "ferromagnetic", "kind_of_order_is_decided_in_this_method": false, "net_moment_μB_per_formula_unit": 2.0, "formation_energy_with_spin_orbit_eV_per_atom": -1.781, "band_gap_with_spin_orbit_eV": 0.34, "dimensions_of_bonding": 3, "is_polar": false, "nearest_neighbours_Å": {"S–S": 2.08, "U–S": 2.75, "Ba–S": 3.24}, "neighbours": {"Ba": "10 S (6 at 3.24, 2 at 3.31 and 2 at 3.67 Å)", "U": "8 S (4 at 2.75 and 4 at 2.82 Å)", "S1": "2 U at 2.75 Å (165° apart) and 4 Ba (2 at 3.24 and 2 at 3.67 Å)", "S2": "1 S at 2.08 Å, 1 U at 2.82 Å and 3 Ba (2 at 3.24 and 1 at 3.31 Å)"}, "lowest_mixture_of_other_formulas": [{"formula": "BaS3", "space_group": "P-42_1m", "share_of_atoms": 0.389, "formation_energy_eV_per_atom": -1.321, "structure_is_from": "the Materials Project"}, {"formula": "BaU2S5", "space_group": "P2_1/c", "share_of_atoms": 0.333, "formation_energy_eV_per_atom": -2.038, "structure_is_from": "the Materials Project"}, {"formula": "Ba3US6", "space_group": "R-3c", "share_of_atoms": 0.278, "formation_energy_eV_per_atom": -2.068, "structure_is_from": "Alexandria"}], "energy_above_that_mixture_meV_per_atom": -13}, "measured": ["Measured at 100 K: a = 5.415 Å and c = 15.732 Å (Mesbah et al., Inorganic Chemistry, 2012; COD 4331367). The relaxed volume is 1.1% larger. In the measured cell, the relaxed fractional coordinates put every atom within 0.03 Å of its measured place.", "Measured: volume 25.62 Å³/atom (100 K, diffraction)."], "structure": {"origin_choice": 2, "cell": {"a": 5.444, "c": 15.74}, "sites": [["Ba", "4c", 0.75, 0.25, 0.116], ["U", "2a", 0.75, 0.25, 0.75], ["S", "4d", 0.25, 0.25, 0.2274], ["S", "8g", 0.25, 0.559, 0.4166]], "relaxed_in": "r²SCAN+rVV10", "before_relaxation": {"source": "a measured one from the Crystallography Open Database", "space_group": "P4_2/nmc", "origin_choice": 2, "cell": {"a": 5.415, "c": 15.732}, "sites": [["Ba", "4c", 0.75, 0.25, 0.1155], ["U", "2a", 0.75, 0.25, 0.75], ["S", "4d", 0.25, 0.25, 0.2259], ["S", "8g", 0.25, 0.5577, 0.4166]]}}, "notes_on_the_results": {"notes": ["In a separate calculation of its elastic constants at 0 K, a strain lowered the structure's energy, so it came out mechanically unstable. These values are for it undistorted.", "The relaxed crystal is itself among the listed phases, one from the Materials Project, and the Materials Project or the COD lists a sample in its space group.", "The magnetic order is undecided, since the lowest states are too close to rank with confidence.", "A distortion to a lower symmetry strains the crystal by up to 0.5% and shifts atoms by up to 0.02 Å, which is averaged out in the structure that is given.", "The band gap is indirect, from Z to a point near k = (0.41, 0, 0.44). Both edges of the gap belong to the majority spin. The least direct gap within one spin lies at a point near k = (0.33, 0, 0.44). r²SCAN puts the filled 5f levels of uranium too high and the empty ones too low, so the real gap may be much wider than r²SCAN's. Here k is in the reciprocal axes of the conventional cell.", "Spin–orbit coupling changes the gap little, and narrows the direct gaps little on average, so the bands are taken not to be inverted by it."]}, "run_times": {"relaxation_and_ground_state": ["r²SCAN+rVV10 single point, 3 runs (18 atoms): from 20 s (100 k-points, light settings) to 53 s (18 k-points, spin-polarised) on 4 vCPUs (AMD EPYC), summing to 98 s.", "r²SCAN+rVV10 single point, 24 runs (spin-polarised): from 17 s (18 atoms, 100 k-points, light settings) to 3.5 min (36 atoms, 64 k-points) on 16 vCPUs (AMD EPYC), summing to 21 min.", "r²SCAN+rVV10 relaxation, 5 runs (spin-polarised): from 2.1 min (18 atoms, 100 k-points, 6 steps) to 4.5 min (36 atoms, 32 k-points, 4 steps) on 16 vCPUs (AMD EPYC), summing to 16 min.", "r²SCAN+rVV10 single point with band energies, 3 runs (18 atoms, spin-polarised): from 41 s (32 k-points, bands at 17 k-points) to 69 s (100 k-points, bands at 93 k-points) on 16 vCPUs (AMD EPYC), summing to 2.9 min.", "r²SCAN+rVV10+SOC single point with band energies, 2 runs (18 atoms, 32 k-points): 2.5 min (bands at 17 k-points) and 14 min (with a search for the band edges over many further k-points) on 16 vCPUs (AMD EPYC).", "Together these used 15 vCPU-hours."]}}